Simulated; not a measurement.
{"formula": "Ba2CuAu6In", "space_group": "C2/m", "property": "orbital make-up of the electronic states", "method": {"name": "r²SCAN, with Löwdin's projections of the states", "program": "our DFT code", "known_error": "In our tests on 61 crystals, our DFT code and VASP agreed within 0.05 eV on a centre and 1 point on a share nine times in ten, but another choice of orbitals often changes a share by 10 to 60% of itself, and typically moves a centre by 0.1 eV, or by 0.3 for an early metal's d and 0.7 for a metal's p."}, "notes": ["Our DFT code projects the states on free atoms' orbitals, made orthogonal by Löwdin's method, and our own script averages over energy, so counts and shares are approximate.", "A shell's centre is the mean energy of the middle 80% of its filled states, over all its element's atoms, and its marks are the means around their 10% and 90% points. Its count includes its share of the bonds, so a formally empty shell has one too.", "Energies are from the Fermi level, and states are counted down to −12 eV, or −17 for Ba 5p, In 5s and In 5p. A shell may have gaps between its marks, so its centre is a mean and needn't be a level. Weight in a distant band can pull a mark far out, and the centre too.", "Densities of states are of both spins, and are converged to about 5%, except beside narrow peaks and in dips. Those at the Fermi level are averaged over about 0.1 eV, so beside a steep edge they take in its tail.", "The empty d shell of Ba is projected on for the shares, and not for the counts.", "The d shell of Ba is wide enough to take in part of the neighbours' states, so its weight at the Fermi level can be too high.", "These states are calculated without spin–orbit coupling, which would split Au 5d, Ba 5p and In 5p."], "caution": "Some of these results are doubtful; see the notes after them.", "values": {"filled_shells": {"Ba 5p": {"electrons_per_atom": 6.0, "centre_eV": -14.18, "lower_mark_eV": -14.3, "upper_mark_eV": -14.1}, "Cu 3d": {"electrons_per_atom": 9.8, "centre_eV": -2.68, "lower_mark_eV": -4.7, "upper_mark_eV": -2.1}, "Au 5d": {"electrons_per_atom": 9.8, "centre_eV": -4.5, "lower_mark_eV": -5.8, "upper_mark_eV": -3.2}, "In 5s": {"electrons_per_atom": 1.4, "centre_eV": -6.17, "lower_mark_eV": -8.3, "upper_mark_eV": -1.4}, "In 5p": {"electrons_per_atom": 2.7, "centre_eV": -3.04, "lower_mark_eV": -6.5, "upper_mark_eV": -0.5}}, "states_at_the_fermi_level_per_eV_per_atom": 0.39, "mean_states_per_eV_per_atom_in_ranges_from_the_fermi_level": {"−1.5 to 0 eV": 0.3, "−0.3 to 0 eV": 0.35, "0 to 0.3 eV": 0.4, "0 to 1.5 eV": 0.45}, "shares_at_the_fermi_level_percent": {"Ba 5d": 26, "In 5p": 16, "Au 5d": 12, "Cu 3d": 4, "In 5s": 3, "the rest": 41}, "states_at_the_fermi_level_per_eV_per_atom_of_its_element": {"Ba 5d": 0.5, "Cu 3d": 0.14, "Au 5d": 0.076, "In 5s": 0.11, "In 5p": 0.61}}, "structure": {"cell": {"a": 12.253, "b": 6.424, "c": 8.288, "beta": 128.23}, "sites": [["Ba", "4i", 0.2597, 0, 0.7074], ["Cu", "2a", 0, 0, 0], ["Au", "4i", 0.2474, 0, 0.124], ["Au", "8j", 0.0286, 0.2242, 0.7741], ["In", "2d", 0, 0.5, 0.5]], "relaxed_in": "r²SCAN", "starting_structure": "a calculated one from the Alexandria database"}, "ground_state": {"method": "r²SCAN", "program": "our DFT code", "energy_above_hull_meV_per_atom": 77, "magnetic_order": "none"}, "notes_on_the_results": {"notes": ["Within 1.5 eV of the Fermi level the density of states, per eV and atom and averaged over about 0.1 eV, is highest (0.54) at +1.00 eV. Within 1.5 eV of the Fermi level it is lowest (0.22) at −1.10 eV.", "The rest of the states lies in shells that aren't named, such as most elements' outer s, or in no orbital, as between the atoms. At the Fermi level it is so large that the named shells are a poor description. Most metals' empty p shells aren't projected on, so their neighbours' counts and shares take in part of that weight."]}, "run_times": {"this_property": ["Our DFT code, r²SCAN single point with density of states, 2 runs (10 atoms, 7×7×7 k-mesh, 12×12×12 k-mesh for the density of states): 54 to 59 s each on 16 vCPUs (AMD EPYC).", "Of these, the runs added for the analysis of the shells (methods run: r²SCAN) used 16 vCPU-minutes.", "Of these, the runs added for the analysis of the Fermi level (methods run: r²SCAN) used 14 vCPU-minutes.", "A calculation may also rest on runs that weren't added for it."]}}